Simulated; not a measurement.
{"formula": "NaIn2PaSe4", "space_group": "P2/m", "property": "orbital make-up of the electronic states", "method": {"name": "r²SCAN+rVV10, with Löwdin's projections of the states", "program": "our DFT code", "known_error": "In our tests on 61 crystals, our DFT code and VASP agreed within 0.05 eV on a centre and 1 point on a share nine times in ten, but another choice of orbitals often changes a share by 10 to 60% of itself, and typically moves a centre by 0.1 eV, or by 0.3 for an early metal's d and 0.7 for a metal's p."}, "notes": ["Our DFT code projects the states on free atoms' orbitals, made orthogonal by Löwdin's method, and our own script averages over energy, so counts and shares are approximate.", "A shell's centre is the mean energy of the middle 80% of its filled states, over all its element's atoms, and its marks are the means around their 10% and 90% points. Its count includes its share of the bonds, so a formally empty shell has one too.", "Energies are from the valence-band top, and states are counted down to −12 eV, or −17 for In 5s, In 5p, Pa 6d and Se 4p. A shell may have gaps between its marks, so its centre is a mean and needn't be a level. Weight in a distant band can pull a mark far out, and the centre too.", "In reality the 5f states of Pa are much changed by spin–orbit coupling and by correlation, which are left out, so their figures are only a rough guide.", "The shares of the highest filled and the lowest empty state are means over any states that are degenerate with them. Those within 0.3 eV can differ, since a flatter band nearby can outweigh that state.", "The rest of the states lies in shells that aren't named, such as most elements' outer s, or in no orbital, as between the atoms. Most metals' empty p shells aren't projected on, so their neighbours' counts and shares take in part of that weight.", "The d shell of Pa is wide enough to take in part of the neighbours' states, so its weight in the filled states can be too high.", "These states are calculated without spin–orbit coupling, which would split In 5p and Se 4p, and could mix or swap the make-up of the band edges.", "The remaining notes are on the crystal's structure and ground state.", "Few compounds of Pa have been made, so a missing competing phase is likelier than usual.", "The ground state's two gaps alone don't show whether spin–orbit coupling has inverted the bands.", "With spin–orbit coupling a gap in r²SCAN+rVV10 is usually too narrow, unless the bands are inverted, so it needn't be nearer the real one than the gap without."], "caution": "The crystal's structure or ground state is in some doubt; see the notes after the results.", "values": {"filled_shells": {"In 5s": {"electrons_per_atom": 1.8, "centre_eV": -3.43, "lower_mark_eV": -5.7, "upper_mark_eV": -0.5}, "In 5p": {"electrons_per_atom": 1.0, "centre_eV": null, "lower_mark_eV": null, "upper_mark_eV": -2.1}, "Pa 6d": {"electrons_per_atom": 2.8, "centre_eV": null, "lower_mark_eV": null, "upper_mark_eV": -1.4}, "Pa 5f": {"electrons_per_atom": 1.6, "centre_eV": -1.82, "lower_mark_eV": -3.3, "upper_mark_eV": -0.4}, "Se 4p": {"electrons_per_atom": 4.5, "centre_eV": -2.85, "lower_mark_eV": -4.7, "upper_mark_eV": -1.5}}, "shares_within_0.3_eV_of_the_valence_band_top_percent": {"In 5s": 32, "Pa 5f": 31, "Se 4p": 28, "Pa 6d": 5, "In 5p": 1, "the rest": 4}, "shares_within_0.3_eV_of_the_conduction_band_bottom_percent": {"Pa 5f": 89, "Pa 6d": 4, "In 5p": 4, "Se 4p": 1, "the rest": 1}, "shares_of_the_highest_filled_state_percent": {"Pa 5f": 43, "In 5s": 29, "Se 4p": 25, "the rest": 3}, "shares_of_the_lowest_empty_state_percent": {"Pa 5f": 80, "In 5p": 11, "Pa 6d": 7, "the rest": 1}}, "structure": {"cell": {"a": 7.081, "b": 4.188, "c": 7.895, "beta": 106.9}, "sites": [["Na", "1a", 0, 0, 0], ["In", "1f", 0, 0.5, 0.5], ["In", "1g", 0.5, 0, 0.5], ["Pa", "1e", 0.5, 0.5, 0], ["Se", "2m", 0.2794, 0, 0.7886], ["Se", "2n", 0.2689, 0.5, 0.2181]], "relaxed_in": "r²SCAN+rVV10", "starting_structure": "a calculated one from the Alexandria database"}, "ground_state": {"method": "r²SCAN+rVV10", "program": "our DFT code", "energy_above_hull_meV_per_atom": 102, "magnetic_order": "none"}, "notes_on_the_results": {"notes": ["Part of In 5p lies far down, among the s bands, which pull its lower mark down to −12.8 eV, and can pull its centre too, which comes out at −4.72 eV, so neither is given as a value.", "Part of Pa 6d lies far down, among the s bands, which pull its lower mark down to −13.0 eV, and can pull its centre too, which comes out at −4.59 eV, so neither is given as a value.", "The remaining notes are on the crystal's structure and ground state.", "In r²SCAN+rVV10, a gap as narrow as this crystal's is often half the real one, or less."]}, "run_times": {"this_property": ["Our DFT code, r²SCAN+rVV10 single point with density of states (8 atoms, 140 k-points, 832-point k-mesh for the density of states): 51 s on 16 vCPUs (Intel Xeon)."]}}